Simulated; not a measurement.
{"formula": "CsBr", "space_group": "Pm-3m", "property": "infrared spectrum", "method": {"name": "r²SCAN+rVV10, from the harmonic vibrations at Γ and the Born charges, with the response to a field in r²SCAN", "program": "dft", "known_error": "In our tests of r²SCAN on 200 measured infrared and Raman lines of 41 crystals, half of the frequencies were within 1.6% and nine in ten within 7%, soft ones worst, but no intensity was compared with a measurement."}, "notes": ["By symmetry, the optical modes are T1u, seen in infrared spectra alone.", "The lines are at their harmonic, transverse frequencies. Stability away from Γ wasn't calculated. Intensities are areas, averaged over directions and for a mole of the formula as it's written. A relative one has the largest as 100. Only the main shares of the kinetic energy are given.", "The remaining notes are on the crystal's structure and ground state.", "The gap of a halide in r²SCAN+rVV10 is typically 25 to 35% too narrow, by our tests."], "caution": "The crystal's structure or ground state is in some doubt; see the notes after the results.", "values": {"infrared_active_lines": 1, "strongest_line_cm-1": 78, "its_intensity_km_per_mol": 98.7, "total_intensity_km_per_mol": 98.7, "highest_polar_longitudinal_frequency_cm-1": 116, "lines": [{"frequency_cm-1": 78, "symmetry": "T1u", "relative_intensity": 100, "raman_active": false, "kinetic_energy": "Br 62%, Cs 38%"}]}, "measured": ["The measured highest infrared-active phonon that isn't an LO mode is 74 cm⁻¹, at room temperature, by far-infrared transmission, on a film (Fuller, thesis, 1965).", "A measured frequency includes anharmonicity, which a harmonic one leaves out, and a mode that the measurement doesn't see can lie higher.", "Measured: zone-centre LO phonon 113 cm⁻¹ (CsCl type).", "Measured: zone-centre LO phonon 114 cm⁻¹."], "structure": {"cell": {"a": 4.261}, "sites": [["Cs", "1a", 0, 0, 0], ["Br", "1b", 0.5, 0.5, 0.5]], "relaxed_in": "r²SCAN+rVV10", "starting_structure": "a measured one from the Crystallography Open Database"}, "ground_state": {"method": "r²SCAN+rVV10", "program": "dft", "energy_above_hull_meV_per_atom": 0, "magnetic_order": "none"}, "notes_on_the_results": {"notes": ["The Born charges, as means over directions and each element's atoms, are 1.30 for Cs and −1.30 for Br. A flat surface's strongest phonon polariton, at which the permittivity is −1, lies at 108 cm⁻¹.", "The remaining notes are on the crystal's structure and ground state.", "Only estimates put some other structures of this formula higher, so one may still be lower. They rest on stored DFT results in the DFT code's r²SCAN, shifted by a fit to the scale of the DFT code's r²SCAN+rVV10. Only the shift depends on structures that a learned potential relaxed."]}, "run_times": {"this_property": ["r²SCAN+rVV10 finite-difference Γ-point phonons with their ground state (2 atoms, 108 k-points): 10 s on 4 vCPUs (AMD EPYC).", "r²SCAN DFPT permittivity and Born charges with their ground state (2 atoms, 108 k-points, further k-points of its own for the field's response): 9 s on 4 vCPUs (AMD EPYC).", "Together these used 76 vCPU-seconds."]}}